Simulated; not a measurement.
{"formula": "FeCl2", "space_group": "C2/m", "property": "infrared spectrum", "method": {"name": "r²SCAN+U+rVV10 (U = 2.5 eV on Fe), from the harmonic vibrations at Γ and the Born charges, with those charges from Berry phases, and with the electronic permittivity in HSE06", "program": "dft", "known_error": "In our tests of r²SCAN on 200 measured infrared and Raman lines of 41 crystals, half of the frequencies were within 1.6% and nine in ten within 7%, soft ones worst, but no intensity was compared with a measurement; none of those tests was on a magnet."}, "notes": ["In our tests HSE06's electronic permittivity was 5% below the measured one in MnO, and 7 to 25% below PBEsol+U's in four oxides.", "Only a few kinds of bond are examined in naming a mode's motion, so it may also stretch others.", "The lines are at their harmonic, transverse frequencies. Stability away from Γ wasn't calculated. Intensities are areas, averaged over directions and for a mole of the formula as it's written. A relative one has the largest as 100, and is null where symmetry forbids the line. Brackets give the direction of the field that is absorbed. Only the main shares of the kinetic energy are given.", "The remaining notes are on the crystal's structure and ground state.", "In our tests on five chlorides and bromides, the gap in r²SCAN with a U was up to 1.5 eV too narrow.", "r²SCAN+U+rVV10 can choose the wrong magnetic order, or give one to a crystal that really has none.", "With a U, an order of the d orbitals can distort a crystal far more than it really does."], "caution": "The crystal's structure or ground state is in some doubt; see the notes after the results.", "structure": {"cell": {"a": 6.283, "b": 3.543, "c": 6.211, "beta": 110.33}, "sites": [["Fe", "2a", 0, 0, 0], ["Cl", "4i", 0.2529, 0, 0.7629]], "relaxed_in": "r²SCAN+U+rVV10 (U = 2.5 eV on Fe)", "starting_structure": "a calculated one from the Materials Project"}, "values": {"infrared_active_lines": 3, "strongest_line_cm-1": 194, "its_intensity_km_per_mol": 208, "total_intensity_km_per_mol": 436, "highest_polar_longitudinal_frequency_cm-1": 302, "lines": [{"frequency_cm-1": 113, "symmetry": "Bg", "relative_intensity": null, "raman_active": true, "kinetic_energy": "Cl 100%"}, {"frequency_cm-1": 157, "symmetry": "Ag", "relative_intensity": null, "raman_active": true, "kinetic_energy": "Cl 100%"}, {"frequency_cm-1": 194, "symmetry": "Au (∥ b)", "relative_intensity": 100, "raman_active": false, "kinetic_energy": "Fe 56%, Cl 44%", "motion": "stretches Fe–Cl"}, {"frequency_cm-1": 196, "symmetry": "Bu (⊥ b)", "relative_intensity": 78, "raman_active": false, "kinetic_energy": "Fe 56%, Cl 44%", "motion": "stretches Fe–Cl"}, {"frequency_cm-1": 251, "symmetry": "Ag", "relative_intensity": null, "raman_active": true, "kinetic_energy": "Cl 100%"}, {"frequency_cm-1": 269, "symmetry": "Bu (⊥ b)", "relative_intensity": 32, "raman_active": false, "kinetic_energy": "Fe 56%, Cl 44%", "motion": "stretches Fe–Cl"}]}, "ground_state": {"method": "r²SCAN+U+rVV10", "program": "dft", "energy_above_hull_meV_per_atom": 0, "magnetic_order": "antiferromagnetic"}, "notes_on_the_results": {"notes": ["By symmetry, the optical modes are 2Ag + Bg, seen in Raman spectra alone; and Au + 2Bu, seen in infrared spectra alone.", "The Born charges, as means over directions and each element's atoms, are 2.09 for Fe and −1.05 for Cl. A line's dipole needn't follow from the mean Born charges, since their principal values run from 1.38 to 2.58 for Fe and from −1.29 to −0.69 for Cl.", "The remaining notes are on the crystal's structure and ground state.", "The crystal's relaxation began in space group R-3m with 3 atoms in the primitive cell, and didn't keep that symmetry.", "Learned potentials relaxed some other structures of this formula and put them higher, and DFT didn't calculate them, so one may still be lower."]}, "run_times": {"this_property": ["r²SCAN+U+rVV10 finite-difference Γ-point phonons with their ground state (6 atoms, 128 k-points, spin-polarised): 66 s on 16 vCPUs (Intel Xeon).", "r²SCAN+U+rVV10 single point with Berry-phase polarisation, 4 runs (6 atoms, 192 k-points, spin-polarised): 8 to 16 s each on 4 vCPUs (Intel Xeon), summing to 56 s.", "r²SCAN+U+rVV10 single point with Berry-phase polarisation, 3 runs (6 atoms, 192 k-points, spin-polarised): 26 to 40 s each on 16 vCPUs (Intel Xeon), summing to 94 s.", "HSE06 single point (6 atoms, 36 k-points, spin-polarised): 65 s on 16 vCPUs (Intel Xeon).", "HSE06 DFPT permittivity and Born charges with their ground state (6 atoms, 36 k-points, 144-point k-mesh for the field's response in a reduced basis, 240-point k-mesh for the sum of the electric susceptibility, 16-point k-mesh for the exact exchange in that response, spin-polarised): 17 min on 32 vCPUs (Intel Xeon).", "Together these used 10 vCPU-hours."]}}